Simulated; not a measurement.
{"formula": "La2AlSi", "space_group": "P2_1/m", "property": "orbital make-up of the electronic states", "method": {"name": "r²SCAN, with Löwdin's projections of the states", "program": "our DFT code", "known_error": "In our tests on 61 crystals, our DFT code and VASP agreed within 0.05 eV on a centre and 1 point on a share nine times in ten, but another choice of orbitals often changes a share by 10 to 60% of itself, and typically moves a centre by 0.1 eV, or by 0.3 for an early metal's d and 0.7 for a metal's p."}, "notes": ["Our DFT code projects the states on free atoms' orbitals, made orthogonal by Löwdin's method, and our own script averages over energy, so counts and shares are approximate.", "A shell's centre is the mean energy of the middle 80% of its filled states, over all its element's atoms, and its marks are the means around their 10% and 90% points. Its count includes its share of the bonds, so a formally empty shell has one too.", "Energies are from the Fermi level, and states are counted down to −12 eV, or −17 for La 5d, Al 3p and Si 3p. A shell may have gaps between its marks, so its centre is a mean and needn't be a level. Weight in a distant band can pull a mark far out, and the centre too.", "Densities of states are of both spins, and are converged to about 5%, except beside narrow peaks and in dips. Those at the Fermi level are averaged over about 0.1 eV, so beside a steep edge they take in its tail.", "The rest of the states lies in shells that aren't named, such as most elements' outer s, or in no orbital, as between the atoms. Most metals' empty p shells aren't projected on, so their neighbours' counts and shares take in part of that weight.", "The d shell of La is wide enough to take in part of the neighbours' states, so its weight in the filled states and at the Fermi level can be too high.", "The f shell of La is empty in the free atom, so its count is mixed in from other states, and its weight in the filled states and at the Fermi level depends much on the projection.", "The remaining notes are on the crystal's structure and ground state.", "r²SCAN can give a metal moments that are too large, or that the real one lacks, and can choose the wrong order."], "structure": {"cell": {"a": 6.234, "b": 4.164, "c": 9.024, "beta": 108.07}, "sites": [["La", "2e", 0.2076, 0.25, 0.4256], ["La", "2e", 0.7178, 0.25, 0.9317], ["Al", "2e", 0.6532, 0.25, 0.2806], ["Si", "2e", 0.1507, 0.25, 0.7852]], "relaxed_in": "r²SCAN", "starting_structure": "a calculated one from the Alexandria database"}, "values": {"filled_shells": {"La 5d": {"electrons_per_atom": 2.1, "centre_eV": -1.53, "lower_mark_eV": -5.3, "upper_mark_eV": -0.3}, "La 4f": {"electrons_per_atom": 0.1, "centre_eV": -1.26, "lower_mark_eV": -3.9, "upper_mark_eV": -0.2}, "Al 3p": {"electrons_per_atom": 2.1, "centre_eV": -1.86, "lower_mark_eV": -6.4, "upper_mark_eV": -0.5}, "Si 3p": {"electrons_per_atom": 3.0, "centre_eV": -2.15, "lower_mark_eV": -4.6, "upper_mark_eV": -0.9}}, "states_at_the_fermi_level_per_eV_per_atom": 0.41, "mean_states_per_eV_per_atom_in_ranges_from_the_fermi_level": {"−1.5 to 0 eV": 0.82, "−0.3 to 0 eV": 0.61, "0 to 0.3 eV": 0.52, "0 to 1.5 eV": 0.73}, "shares_at_the_fermi_level_percent": {"La 5d": 73, "Al 3p": 8, "Si 3p": 6, "La 4f": 6, "the rest": 7}, "states_at_the_fermi_level_per_eV_per_atom_of_its_element": {"La 5d": 0.6, "La 4f": 0.046, "Al 3p": 0.14, "Si 3p": 0.11}}, "ground_state": {"method": "r²SCAN", "program": "our DFT code", "energy_above_hull_meV_per_atom": 0, "magnetic_order": "antiferromagnetic"}, "notes_on_the_results": {"notes": ["Within 1.5 eV of the Fermi level the density of states, per eV and atom and averaged over about 0.1 eV, is highest (1.23) at −0.65 eV. It stays above half of that from −1.48 to −0.12 eV. Within 1.5 eV of the Fermi level it is lowest (0.41) at +0.05 eV."]}, "run_times": {"this_property": ["Our DFT code, r²SCAN single point with density of states (16 atoms, 210 k-points, 1,936-point k-mesh for the density of states, spin-polarised): 36 min on 16 vCPUs (Intel Xeon)."]}}